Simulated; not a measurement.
{"formula": "Cs2Na3TlO4", "space_group": "P2_1/c", "property": "band gap", "method": {"name": "HSE06, without phonons or spin–orbit coupling, but for the values that name the coupling", "program": "dft", "known_error": "In our tests on 150 semiconductors to which it gave 1 to 4 eV, HSE06 missed the measured gap by 0.3 eV on average, and was up to about 1 eV too narrow in ionic ones."}, "notes": ["The change that spin–orbit coupling makes to the gap is from HSE06 made self-consistent with it."], "structure": {"cell": {"a": 6.409, "b": 10.152, "c": 12.618, "beta": 111.15}, "sites": [["Cs", "4e", 0.216, 0.23, 0.1085], ["Cs", "4e", 0.2182, 0.002, 0.8641], ["Na", "4e", 0.1143, 0.7436, 0.198], ["Na", "4e", 0.1373, 0.0073, 0.4315], ["Na", "4e", 0.4089, 0.5254, 0.7945], ["Tl", "4e", 0.4022, 0.7199, 0.0631], ["O", "4e", 0.2357, 0.5586, 0.123], ["O", "4e", 0.2479, 0.1772, 0.3456], ["O", "4e", 0.2753, 0.5985, 0.6085], ["O", "4e", 0.2744, 0.6902, 0.8805]], "relaxed_in": "r²SCAN", "starting_structure": "a calculated one from the Materials Project"}, "values": {"band_gap_eV": 2.93, "gap_type": "direct", "valence_top_at": "Γ", "conduction_bottom_at": "Γ", "least_direct_gap_eV": 2.93, "band_gap_with_spin_orbit_eV": 2.93, "least_direct_gap_with_spin_orbit_eV": 2.93}, "ground_state": {"method": "r²SCAN", "program": "dft", "energy_above_hull_meV_per_atom": 0, "band_gap_eV": 2.04, "band_gap_with_spin_orbit_eV": 2.04, "magnetic_order": "none"}, "run_times": {"this_property": ["HSE06 single point with band energies (40 atoms, 12 k-points, bands at 6 k-points): 36 s on 32 vCPUs (AMD EPYC).", "HSE06 single point (40 atoms, 6 k-points): 28 s on 16 vCPUs (AMD EPYC).", "HSE06+SOC single point (40 atoms, 6 k-points): 90 s on 32 vCPUs (AMD EPYC).", "Together these used 75 vCPU-minutes."]}}